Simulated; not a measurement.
{"formula": "NiAsTe4", "space_group": "P2/m", "property": "orbital make-up of the electronic states", "method": {"name": "r²SCAN+rVV10, with Löwdin's projections of the states", "program": "our DFT code", "known_error": "In our tests on 61 crystals, our DFT code and VASP agreed within 0.05 eV on a centre and 1 point on a share nine times in ten, but another choice of orbitals often changes a share by 10 to 60% of itself, and typically moves a centre by 0.1 eV, or by 0.3 for an early metal's d and 0.7 for a metal's p."}, "notes": ["Our DFT code projects the states on free atoms' orbitals, made orthogonal by Löwdin's method, and our own script averages over energy, so counts and shares are approximate.", "A shell's centre is the mean energy of the middle 80% of its filled states, over all its element's atoms, and its marks are the means around their 10% and 90% points. Its count includes its share of the bonds, so a formally empty shell has one too.", "Energies are from the Fermi level, and states are counted down to −12 eV, or −17 for As 4s, As 4p, Te 5s and Te 5p. A shell may have gaps between its marks, so its centre is a mean and needn't be a level. Weight in a distant band can pull a mark far out, and the centre too.", "Densities of states are of both spins, and are converged to about 5%, except beside narrow peaks and in dips. Those at the Fermi level are averaged over about 0.1 eV, so beside a steep edge they take in its tail.", "The rest of the states lies in shells that aren't named, such as most elements' outer s, or in no orbital, as between the atoms. Most metals' empty p shells aren't projected on, so their neighbours' counts and shares take in part of that weight.", "These states are calculated without spin–orbit coupling, which would split Te 5p."], "values": {"filled_shells": {"Ni 3d": {"electrons_per_atom": 8.8, "centre_eV": -2.54, "lower_mark_eV": -3.8, "upper_mark_eV": -1.4}, "As 4s": {"electrons_per_atom": 1.8, "centre_eV": -11.01, "lower_mark_eV": -14.0, "upper_mark_eV": -4.0}, "As 4p": {"electrons_per_atom": 3.1, "centre_eV": -4.47, "lower_mark_eV": -10.5, "upper_mark_eV": -1.4}, "Te 5s": {"electrons_per_atom": 1.9, "centre_eV": -11.33, "lower_mark_eV": -13.2, "upper_mark_eV": -6.8}, "Te 5p": {"electrons_per_atom": 4.1, "centre_eV": -3.04, "lower_mark_eV": -6.1, "upper_mark_eV": -0.6}}, "states_at_the_fermi_level_per_eV_per_atom": 0.58, "mean_states_per_eV_per_atom_in_ranges_from_the_fermi_level": {"−1.5 to 0 eV": 0.62, "−0.3 to 0 eV": 0.66, "0 to 0.3 eV": 0.46, "0 to 1.5 eV": 0.56}, "shares_at_the_fermi_level_percent": {"Te 5p": 76, "Ni 3d": 12, "As 4s": 4, "As 4p": 3, "Te 5s": 2, "the rest": 3}, "states_at_the_fermi_level_per_eV_per_atom_of_its_element": {"Ni 3d": 0.43, "As 4s": 0.15, "As 4p": 0.097, "Te 5s": 0.015, "Te 5p": 0.66}}, "structure": {"cell": {"a": 6.521, "b": 3.838, "c": 6.615, "beta": 109.41}, "sites": [["Ni", "1a", 0, 0, 0], ["As", "1f", 0, 0.5, 0.5], ["Te", "2m", 0.2637, 0, 0.7797], ["Te", "2n", 0.2388, 0.5, 0.2178]], "relaxed_in": "r²SCAN+rVV10", "starting_structure": "a calculated one from the Alexandria database"}, "ground_state": {"method": "r²SCAN+rVV10", "program": "our DFT code", "energy_above_hull_meV_per_atom": 100, "magnetic_order": "none"}, "notes_on_the_results": {"notes": ["Within 1.5 eV of the Fermi level the density of states, per eV and atom and averaged over about 0.1 eV, is highest (0.89) at +1.20 eV. It stays above half of that from +0.23 to +1.38 eV. Within 1.5 eV of the Fermi level it is lowest (0.088) at the upper end of that range."]}, "run_times": {"this_property": ["Our DFT code, r²SCAN+rVV10 single point with density of states (6 atoms, 324 k-points, 2,057-point k-mesh for the density of states): 37 s on 16 vCPUs (AMD EPYC)."]}}